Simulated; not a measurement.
{"subject": "Diffusion of Sb in place of Si, with one Si vacancy, along the coincidence interface of Si-terminated NiSi2(111) with Ti-terminated TiN(111)", "series": ["Vacancies, alone or with a guest, diffusing along the coincidence interface of Si-terminated NiSi2(111) with Ti-terminated TiN(111), in which the moving element changes", "Diffusion of Sb in place of Si, with one Si vacancy, along interfaces of NiSi2 (fluorite), in which the liner or cap changes"], "method": "Plane-wave PAW r²SCAN, at a cutoff of 510 eV, with no spin–orbit coupling, zero-point energy, tunnelling or entropy. The periodic cell has 189 sites and one defect, 10.1 Å from its images. Its size is fixed, as are the atoms at its second interface, 16.0 Å away through the NiSi2 and 9.5 Å on the other side. The perfect crystal's cell has 96 sites, and meshes that are about as dense. A learned potential proposed the defect's forms and the hops between them, some of several atoms at once, from 4.5 Å into the NiSi2, where heights are negative, to 1.0 Å beyond the interface. The guest wasn't tried on the sites of the TiN or inside that, where it may lie lower. An optimiser of ours then relaxed on r²SCAN's forces the forms that might be lowest, and the forms and saddles of the lowest routes, aiming at 0.03 eV/Å, on 4 k-points and with a Gaussian smearing of 0.25 eV. Those runs had no spin. It passed by those of the host's hops that the potential, corrected by the case's DFT results, put about 0.3 eV or more under their route's top. Hops in which atoms pass from site to site in a ring round the cell, or that take an antisite about half its width from the rest of the defect, were left out. Each relaxed hop was traced from end to end, in steps that move no atom by more than about 1 Å, so a short one may have no points but its ends and its top. No frequencies were calculated. Each energy is a single point on 27 k-points, with a search for lower electronic states, extrapolated from a smearing of 0.15 eV. There the program solves a few k-points and interpolates to the rest, and the search's trials take a coarser mesh. The other methods are such single points on r²SCAN's deciding structures, on 27 k-points, scaled to their own volume of NiSi2: PBEsol (480 eV, lengths × 1.0007) and RPBE (480 eV, lengths × 1.0174). Lengths, charges and moments are r²SCAN's. A route is a chain of hops that carries Sb on without end, at least partly along the named direction, and its migration barrier is its highest point over that defect's lowest form. A guest and its vacancy or extra atom travel together, within about half the cell's width, so routes on which they part are left out. Of the host's atoms only Si was sent from site to site, so forms and routes with antisites weren't sought, though any that turned up count. They could raise or lower the barrier. Each migration barrier counts from the lowest state in its own cell, so where the interface binds the mover it can have a higher one than the crystal and still carry more.", "known_errors": "In random cases without a gap, a second search, twice as hard and on another potential, changed the easiest direction's value by 0.03 eV on average (2% of the mean value), and by over 0.1 eV in 4 of 32, and the other direction's by 0.02 eV on average (1% of the mean value), and by over 0.1 eV in 3 of 32. In tests, mostly of metals' grain boundaries, a new search in a cell of about twice the area changed the easiest direction's value by 0.15 eV on average (8% of the mean value), and by over 0.1 eV in 7 of 12, and the other direction's by 0.13 eV on average (6% of the mean value), and by over 0.1 eV in 3 of 11. One ordered boundary or interface at 0 K isn't a real one, which is more disordered and has many routes. ", "lab_check": "This sort missed its lab check, of activation energies along wires' interfaces. Differences between liners or caps were off by 0.39 eV, or 128% of their measured size. Real liners and caps are often amorphous, and ours are crystals.", "clean_interface": {"method": "r²SCAN", "surface_cells_of_wire_and_partner": [7, 12], "angle_between_their_shortest_lattice_vectors_deg": 10.9, "wire_strain_percent": 0, "partner_principal_strains_percent": [-2.8, -2.8], "wire_thickness_A": 16.0, "partner_thickness_A": 9.5, "wire_atoms_in_a_full_layer": 21, "wire_atoms_added_at_the_interface": 0, "wires_outer_layers": [{"atoms": 21, "spacing_from_the_partners_first_layer_A": 2.79}], "pairs_across_the_interface": {"Ni-N": {"shortest_A": 3.99}, "Ni-Ti": {"shortest_A": 2.99, "within_3.41_A": {"pairs_per_nm2": 13.7, "mean_A": 3.09}}, "Si-N": {"shortest_A": 3.36}, "Si-Ti": {"shortest_A": 2.43, "within_3.25_A": {"pairs_per_nm2": 27.3, "mean_A": 2.75}}}, "a_layer_of_the_wire": "It has 3 planes, over which its values are means. The outermost plane is 2.09 Å from the partner's first layer.", "work_of_separation_J_m2": 3.46, "work_of_adhesion_against_a_perfect_face_J_m2": 3.46, "work_of_parting_one_layer_within_the_wire_J_m2": 2.17, "found_by": "learned potentials' searches over translations and the number of the wire's formula units, with the lowest forms relaxed in r²SCAN. The orientation and termination were chosen, and the interface was kept sharp."}, "doubts": ["Some of these results are doubtful; see the notes after them."], "in_the_perfect_crystal": [{"defect": "Sb in place of Si, with one Si vacancy", "searched": {"PET-MAD": {"starts": 101, "forms": 7, "paths": 9}, "r²SCAN": {"forms": 2, "paths": 2}}, "forms": [{"form": "A", "Sb": {"neighbours_A": {"Ni": [2.42, 2.42, 2.53, 2.53], "Si": [2.8, 2.8, 2.8, 2.8, 3.0]}, "next_atom_beyond_those_A": 3.59, "Voronoi_volume_A3": 17.7, "from_the_nearest_Si_site_A": 0.26, "Bader_charge_e": 0.34}, "emptiest_Si_site_before_it_was_emptied": {"neighbours_A": {"Ni": [2.33, 2.33, 2.33, 2.33], "Si": [2.69, 2.69, 2.69, 2.69, 2.69, 2.69]}, "next_atom_beyond_those_A": 3.81, "Voronoi_volume_A3": 14.0}, "nearest_atom_to_that_site_now_A": 2.41, "Sb_to_that_A": 2.43, "over_the_lowest_form_eV": {"r²SCAN": 0.0}}, {"form": "B", "Sb": {"neighbours_A": {"Ni": [2.42, 2.46, 2.46, 2.47], "Si": [2.79, 2.79, 2.79, 2.8, 2.8, 2.8]}, "next_atom_beyond_those_A": 3.82, "Voronoi_volume_A3": 15.9, "from_the_nearest_Si_site_A": 0.02, "Bader_charge_e": 0.3}, "emptiest_Si_site_before_it_was_emptied": {"neighbours_A": {"Ni": [2.33, 2.33, 2.33, 2.33], "Si": [2.69, 2.69, 2.69, 2.69, 2.69, 2.69]}, "next_atom_beyond_those_A": 3.81, "Voronoi_volume_A3": 14.0}, "nearest_atom_to_that_site_now_A": 2.41, "Sb_to_that_A": 3.79, "over_the_lowest_form_eV": {"r²SCAN": 0.73}}], "main_hops": [{"hop": 1, "between_forms": ["A", "A"], "atoms_that_move_A": [["Sb", 2.17]], "Sb_at_the_top": {"neighbours_A": {"Ni": [2.33, 2.33]}, "next_atom_beyond_those_A": 2.9, "Voronoi_volume_A3": 18.9, "Bader_charge_e": 0.47}, "top_over_its_two_ends_eV": {"r²SCAN": [1.2, 1.2]}, "top_over_the_lowest_form_eV": {"r²SCAN": 1.2}}, {"hop": 2, "between_forms": ["A", "B"], "atoms_that_move_A": [["Si", 2.52]], "Si_at_the_top": {"neighbours_A": {"Ni": [2.15, 2.17]}, "next_atom_beyond_those_A": 2.7, "Voronoi_volume_A3": 17.3, "Bader_charge_e": 0.57}, "top_over_its_two_ends_eV": {"r²SCAN": [1.58, 0.85]}, "top_over_the_lowest_form_eV": {"r²SCAN": 1.58}}], "lowest_route_in_any_direction": {"hops_in_a_repeat": 6, "repeat_A": 3.8, "highest_hop": 2, "migration_barrier_eV": {"r²SCAN": 1.58, "PBEsol": 1.43, "RPBE": 1.36}}}], "at_the_interface": [{"defect": "Sb in place of Si, with one Si vacancy", "searched": {"PET-MAD": {"starts": 507, "forms": 245, "paths": 480}, "r²SCAN": {"forms": 33, "paths": 26, "further_tops_looked_at": 30}}, "forms": [{"form": "A", "Sb": {"height_A": -3.69, "neighbours_A": {"Ni": [2.52, 2.54, 2.58, 2.69], "Si": [2.76, 2.91, 3.01, 3.06]}, "next_atom_beyond_those_A": 3.31, "Voronoi_volume_A3": 19.8, "from_the_nearest_Si_site_A": 0.41, "Bader_charge_e": 0.32}, "emptiest_Si_site_before_it_was_emptied": {"height_A": -2.66, "neighbours_A": {"Ni": [2.26, 2.32, 2.32, 2.42], "Si": [2.48, 2.59, 2.67, 2.74, 2.74, 2.74]}, "next_atom_beyond_those_A": 3.74, "Voronoi_volume_A3": 13.6}, "nearest_atom_to_that_site_now_A": 1.67, "Sb_to_that_A": 2.39, "host_atoms_well_off_their_sites": 1, "over_the_lowest_form_eV": {"r²SCAN": 0.0}}, {"form": "B", "Sb": {"height_A": -1.33, "neighbours_A": {"Ni": [2.35, 2.5, 2.62], "Si": [2.66, 2.77], "Ti": [2.75, 3.02]}, "next_atom_beyond_those_A": 3.11, "Voronoi_volume_A3": 18.3, "from_the_nearest_Si_site_A": 1.36, "Bader_charge_e": -0.25}, "emptiest_Si_site_before_it_was_emptied": {"height_A": -1.06, "neighbours_A": {"Ni": [2.3, 2.31, 2.32], "Ti": [2.52, 2.64], "Si": [2.6, 2.67, 2.74]}, "next_atom_beyond_those_A": 3.11, "Voronoi_volume_A3": 14.0}, "nearest_atom_to_that_site_now_A": 2.17, "Sb_to_that_A": 2.2, "over_the_lowest_form_eV": {"r²SCAN": 2.02}}, {"form": "C", "Sb": {"height_A": -2.46, "neighbours_A": {"Ni": [2.45, 2.47, 2.51, 2.52], "Si": [2.71, 2.76, 2.81, 2.82, 2.93, 3.13]}, "next_atom_beyond_those_A": 3.57, "Voronoi_volume_A3": 16.5, "from_the_nearest_Si_site_A": 0.17, "Bader_charge_e": 0.25}, "emptiest_Si_site_before_it_was_emptied": {"height_A": -2.56, "neighbours_A": {"Ni": [2.3, 2.32, 2.36, 2.36], "Si": [2.6, 2.64, 2.66, 2.71, 2.74, 2.79]}, "next_atom_beyond_those_A": 3.6, "Voronoi_volume_A3": 13.8}, "nearest_atom_to_that_site_now_A": 2.2, "Sb_to_that_A": 3.79, "over_the_lowest_form_eV": {"r²SCAN": 2.16}}, {"form": "D", "Sb": {"height_A": -1.29, "neighbours_A": {"Ni": [2.33, 2.5, 2.56], "Si": [2.62, 2.71, 2.82], "Ti": [2.76, 2.92]}, "next_atom_beyond_those_A": 3.21, "Voronoi_volume_A3": 17.0, "from_the_nearest_Si_site_A": 1.41, "Bader_charge_e": -0.19}, "emptiest_Si_site_before_it_was_emptied": {"height_A": -2.56, "neighbours_A": {"Ni": [2.3, 2.32, 2.36, 2.36], "Si": [2.6, 2.64, 2.66, 2.71, 2.74, 2.79]}, "next_atom_beyond_those_A": 3.6, "Voronoi_volume_A3": 13.8}, "nearest_atom_to_that_site_now_A": 2.25, "Sb_to_that_A": 4.29, "host_atoms_well_off_their_sites": 1, "over_the_lowest_form_eV": {"r²SCAN": 2.49}}], "main_hops": [{"hop": 1, "between_forms": ["one that isn't listed", "one that isn't listed"], "atoms_that_move_A": [["Si", 1.45]], "Si_at_the_top": {"height_A": -1.91, "neighbours_A": {"Ni": [2.17, 2.23, 2.3]}, "next_atom_beyond_those_A": 2.6, "Voronoi_volume_A3": 16.0, "Bader_charge_e": 0.53}, "top_over_the_lowest_form_eV": {"r²SCAN": 2.54}}, {"hop": 2, "between_forms": ["C", "D"], "atoms_that_move_A": [["Sb", 1.28]], "Sb_at_the_top": {"height_A": -1.72, "neighbours_A": {"Ni": [2.41, 2.5, 2.53], "Si": [2.7, 2.79, 2.8, 3.02]}, "next_atom_beyond_those_A": 3.11, "Voronoi_volume_A3": 17.9, "Bader_charge_e": 0.12}, "top_over_its_two_ends_eV": {"r²SCAN": [0.39, 0.07]}, "top_over_the_lowest_form_eV": {"r²SCAN": 2.56}}, {"hop": 3, "between_forms": ["one that isn't listed", "one that isn't listed"], "atoms_that_move_A": [["Si", 2.14]], "Si_at_the_top": {"height_A": -3.49, "neighbours_A": {"Ni": [2.22, 2.3]}, "next_atom_beyond_those_A": 2.57, "Voronoi_volume_A3": 16.6, "Bader_charge_e": 0.35}, "top_over_the_lowest_form_eV": {"r²SCAN": 2.56}}, {"hop": 4, "between_forms": ["B", "D"], "atoms_that_move_A": [["Si", 2.22]], "Si_at_the_top": {"height_A": -1.18, "neighbours_A": {"Ni": [2.16, 2.33, 2.84], "Ti": [2.49, 2.87], "Si": [2.52, 2.53]}, "next_atom_beyond_those_A": 3.28, "Voronoi_volume_A3": 16.6, "Bader_charge_e": -0.15}, "top_over_its_two_ends_eV": {"r²SCAN": [0.61, 0.14]}, "top_over_the_lowest_form_eV": {"r²SCAN": 2.63}}], "lowest_route_along_[-101]": {"hops_in_a_repeat": 52, "repeat_A": {"[-101]": 9.52, "[1-21]": 3.3}, "highest_hop": 4, "migration_barrier_eV": {"r²SCAN": 2.63, "PBEsol": 2.46, "RPBE": 2.13}}, "lowest_route_along_[1-21]": {"hops_in_a_repeat": 52, "repeat_A": {"[-101]": 9.52, "[1-21]": 3.3}, "highest_hop": 4, "migration_barrier_eV": {"r²SCAN": 2.63, "PBEsol": 2.46, "RPBE": 2.13}}}], "result": {"in the perfect crystal": {"migration_barrier_eV": {"r²SCAN": 1.58, "PBEsol": 1.43, "RPBE": 1.36}}, "along [-101]": {"migration_barrier_eV": {"r²SCAN": 2.63, "PBEsol": 2.46, "RPBE": 2.13}}, "along [1-21]": {"migration_barrier_eV": {"r²SCAN": 2.63, "PBEsol": 2.46, "RPBE": 2.13}}, "segregation_energy_eV_negative_if_bound": {"r²SCAN": -1.09, "PBEsol": -1.16, "RPBE": -1.15}, "easiest_top_over_the_lowest_state_in_the_perfect_crystal_eV": {"r²SCAN": 1.54, "PBEsol": 1.3, "RPBE": 0.98}, "easiest_direction_less_the_perfect_crystal_eV": {"r²SCAN": 1.04, "PBEsol": 1.03, "RPBE": 0.77}, "agreement": "The methods agree on the sign. In r²SCAN, PBEsol and RPBE the migration barrier is higher along the interface. They span 0.27 eV, or 26% of the largest.", "with_the_segregation_energy_counted": {"about": "That difference plus the segregation energy is the change in the activation energy of the flux that this defect carries, while it's dilute and in equilibrium with the perfect crystal. A strongly bound one soon fills its sites, and then gains less. Another defect may carry more.", "easiest_direction_less_the_perfect_crystal_eV": {"r²SCAN": -0.05, "PBEsol": -0.13, "RPBE": -0.38}, "agreement": "In PBEsol and RPBE that flux has a lower activation energy along the interface. In r²SCAN the difference is within 0.05 eV of zero. They span 0.33 eV, or 87% of the largest."}, "log10_rates": {"about": "The common logarithm of (kT/h) exp(−E/kT), per second, with that migration barrier as E. The prefactor is assumed, and entropies and correlation are left out, so it may be off by a few powers of ten. It's for a defect that is already there.", "at_100_C": {"easiest direction": {"r²SCAN": -22.6, "PBEsol": -20.3, "RPBE": -15.9, "spread": 6.7}, "perfect crystal": {"r²SCAN": -8.4, "PBEsol": -6.4, "RPBE": -5.5, "spread": 2.9}}, "at_400_C": {"easiest direction": {"r²SCAN": -6.5, "PBEsol": -5.3, "RPBE": -2.8, "spread": 3.7}, "perfect crystal": {"r²SCAN": 1.3, "PBEsol": 2.4, "RPBE": 3.0, "spread": 1.7}}}}, "structures": {"of": "Sb in place of Si, with one Si vacancy, at the interface, relaxed in r²SCAN", "cell_A": [[9.52, 3.2978, 0.0], [-7.616, 6.5957, 0.0], [0.0, 0.0, 25.4852]], "interface_at_z_A": 12.74, "symbols": "Ni Ni Ni Ni Ni Ni Ni N N N N N N N N N N N N Ti Ti Ti Ti Ti Ti Ti Ti Ti Ti Ti Ti Si Si Si Si Si Si Si Si Si Si Si Si Si Si Ni Ni Ni Ni Ni Ni Ni Ni Ni Ni Ni Ni Ni Ni Ni Ni Ni Ni Ni Ni Ni Ni Ni Ni Ni Ni Ni Ni Ti Ti Ti Ti Ti Ti Ti Ti Ti Ti Ti Ti N N N N N N N N N N N N Ti Ti Ti Ti Ti Ti Ti Ti Ti Ti Ti Ti N N N N N N N N N N N N Ti Ti Ti Ti Ti Ti Ti Ti Ti Ti Ti Ti Si Si Si Si Si Si Si Si Si Si Si Si Si Si Si Si Si Si Si Si Si Si Si Si Si Si Si Si Si Si Si Si Si Si Si Si Si Si Si Si Si Si Si Si Si Si Si Si Si Si Si Si Si Si Sb", "lowest_form_A": [[-0.62, 7.78, 24.16], [5.04, 4.51, 23.9], [3.16, 7.72, 24.16], [-0.69, 1.12, 23.9], [-2.49, 4.45, 23.9], [3.16, 1.16, 23.7], [1.22, 4.47, 24.16], [-0.64, 4.45, 20.0], [3.16, 1.16, 19.83], [2.24, 3.92, 19.96], [1.26, 6.66, 20.04], [-1.6, 7.17, 19.96], [5.09, 3.35, 19.92], [4.12, 6.12, 20.0], [7.91, 2.81, 20.0], [-2.55, 2.26, 19.97], [-3.52, 4.99, 19.92], [-6.39, 5.58, 19.96], [0.3, 1.74, 19.92], [-0.97, 2.77, 21.22], [-4.78, 6.15, 20.97], [1.93, 2.24, 20.97], [0.98, 4.98, 21.21], [-1.94, 5.49, 21.11], [4.71, 1.68, 20.97], [3.86, 4.47, 21.11], [-0.06, 7.73, 21.21], [6.62, 3.93, 21.22], [-3.79, 3.37, 21.22], [2.85, 7.26, 21.21], [-0.06, 0.11, 21.11], [1.29, 8.69, 23.22], [-2.55, 2.26, 23.27], [-4.46, 5.4, 23.24], [1.12, 2.34, 23.24], [-0.52, 5.67, 23.22], [5.2, 2.33, 23.24], [3.0, 5.61, 23.22], [6.96, 3.38, 24.75], [5.09, 6.66, 24.75], [-6.36, 6.67, 24.65], [-0.66, 3.34, 24.75], [-2.57, 6.65, 24.65], [3.17, 3.35, 24.65], [1.26, 6.66, 24.87], [1.3, 6.68, 1.71], [7.0, 3.42, 1.61], [5.13, 6.68, 1.6], [-6.31, 6.73, 1.56], [-0.64, 3.37, 1.59], [-2.55, 6.67, 1.56], [3.24, 3.37, 1.56], [3.25, 5.61, 4.73], [1.34, 8.93, 4.69], [-2.47, 2.34, 4.75], [-4.4, 5.6, 4.7], [1.36, 2.36, 4.65], [-0.58, 5.62, 4.7], [5.18, 2.29, 4.7], [5.17, 4.52, 7.76], [3.26, 7.82, 7.87], [-0.53, 1.3, 7.71], [-2.41, 4.61, 7.83], [3.33, 1.28, 7.73], [1.37, 4.58, 7.85], [-0.48, 7.82, 7.85], [7.21, 3.51, 10.8], [5.28, 6.69, 10.7], [-6.13, 6.46, 11.58], [-0.52, 3.51, 11.02], [-2.35, 6.84, 11.11], [3.34, 3.52, 11.0], [1.41, 6.7, 11.07], [-4.81, 6.14, 13.9], [-0.99, 2.8, 13.79], [-1.95, 5.56, 13.79], [4.74, 1.66, 13.88], [1.84, 2.22, 13.68], [0.92, 5.01, 13.71], [-0.03, 7.7, 13.73], [3.78, 4.4, 13.8], [2.77, 7.22, 13.73], [-0.02, 0.05, 13.91], [6.69, 3.86, 13.72], [-3.88, 3.35, 13.71], [-3.2, 6.62, 15.01], [0.61, 3.36, 14.91], [-0.33, 6.07, 14.97], [6.35, 2.24, 14.97], [3.45, 2.78, 14.95], [2.52, 5.55, 14.92], [1.53, 8.27, 15.0], [5.38, 4.98, 14.9], [-5.13, 4.44, 14.94], [1.55, 0.64, 15.01], [-1.3, 1.16, 14.98], [-2.28, 3.89, 14.92], [-3.52, 4.98, 16.18], [0.29, 1.72, 16.19], [-0.66, 4.44, 16.16], [-1.6, 7.18, 16.19], [3.14, 1.17, 16.19], [2.19, 3.9, 16.15], [1.25, 6.63, 16.19], [5.06, 3.36, 16.17], [4.1, 6.1, 16.15], [-6.38, 5.53, 16.21], [7.89, 2.79, 16.2], [-2.58, 2.25, 16.17], [-1.91, 5.53, 17.45], [1.87, 2.28, 17.44], [0.94, 5.0, 17.45], [-0.01, 7.74, 17.47], [4.76, 1.71, 17.44], [3.79, 4.47, 17.44], [2.83, 7.2, 17.46], [6.64, 3.91, 17.46], [-3.84, 3.34, 17.46], [-4.79, 6.09, 17.45], [-0.04, 0.05, 17.46], [-0.99, 2.8, 17.46], [-2.24, 3.91, 18.74], [1.55, 0.6, 18.68], [0.6, 3.38, 18.73], [-0.32, 6.1, 18.76], [-3.18, 6.64, 18.68], [3.48, 2.82, 18.68], [2.52, 5.56, 18.76], [6.36, 2.26, 18.74], [5.37, 5.01, 18.74], [-5.11, 4.43, 18.73], [1.56, 8.29, 18.77], [-1.29, 1.16, 18.75], [3.19, 7.78, 0.91], [-0.62, 1.18, 0.76], [-2.52, 4.49, 0.76], [3.19, 1.19, 0.66], [1.3, 4.49, 0.91], [-0.6, 7.78, 0.91], [5.1, 4.49, 0.76], [1.31, 8.91, 2.37], [-2.51, 2.3, 2.41], [-4.42, 5.59, 2.37], [1.32, 2.31, 2.34], [-0.63, 5.58, 2.38], [5.12, 2.28, 2.36], [3.23, 5.58, 2.39], [5.15, 6.71, 3.94], [-6.28, 6.74, 3.91], [-0.58, 3.41, 3.92], [-2.5, 6.7, 3.91], [3.28, 3.41, 3.91], [1.34, 6.72, 3.99], [7.05, 3.44, 3.94], [3.23, 7.82, 5.54], [-0.53, 1.24, 5.46], [-2.47, 4.55, 5.52], [3.25, 1.23, 5.47], [1.34, 4.54, 5.52], [-0.53, 7.81, 5.52], [5.16, 4.5, 5.48], [-2.43, 2.38, 7.08], [-4.34, 5.66, 7.06], [1.39, 2.4, 7.0], [-0.53, 5.64, 7.07], [5.22, 2.33, 7.07], [3.26, 5.62, 7.08], [1.38, 8.96, 7.05], [5.21, 6.74, 8.48], [-0.49, 3.4, 8.7], [-2.48, 6.82, 8.73], [3.27, 3.39, 8.7], [1.39, 6.72, 8.72], [7.14, 3.49, 8.56], [-0.29, 1.38, 11.7], [-2.34, 4.6, 10.13], [3.27, 1.3, 11.71], [1.42, 4.47, 10.24], [-0.48, 7.87, 10.18], [5.24, 4.5, 10.06], [3.31, 7.77, 10.29], [-2.51, 2.35, 11.7], [-4.04, 5.34, 11.75], [-0.51, 5.68, 11.67], [5.37, 2.62, 11.7], [3.44, 5.68, 11.68], [1.28, 8.85, 11.73], [-6.22, 6.94, 9.05]], "top_of_the_easiest_route_A": [[-0.62, 7.78, 24.16], [5.04, 4.51, 23.9], [3.16, 7.72, 24.16], [-0.69, 1.12, 23.9], [-2.49, 4.45, 23.9], [3.16, 1.16, 23.7], [1.22, 4.47, 24.16], [-0.64, 4.45, 20.0], [3.16, 1.16, 19.83], [2.24, 3.92, 19.96], [1.26, 6.66, 20.04], [-1.6, 7.17, 19.96], [5.09, 3.35, 19.92], [4.12, 6.12, 20.0], [7.91, 2.81, 20.0], [-2.55, 2.26, 19.97], [-3.52, 4.99, 19.92], [-6.39, 5.58, 19.96], [0.3, 1.74, 19.92], [-0.97, 2.77, 21.22], [-4.78, 6.15, 20.97], [1.93, 2.24, 20.97], [0.98, 4.98, 21.21], [-1.94, 5.49, 21.11], [4.71, 1.68, 20.97], [3.86, 4.47, 21.11], [-0.06, 7.73, 21.21], [6.62, 3.93, 21.22], [-3.79, 3.37, 21.22], [2.85, 7.26, 21.21], [-0.06, 0.11, 21.11], [1.29, 8.69, 23.22], [-2.55, 2.26, 23.27], [-4.46, 5.4, 23.24], [1.12, 2.34, 23.24], [-0.52, 5.67, 23.22], [5.2, 2.33, 23.24], [3.0, 5.61, 23.22], [6.96, 3.38, 24.75], [5.09, 6.66, 24.75], [-6.36, 6.67, 24.65], [-0.66, 3.34, 24.75], [-2.57, 6.65, 24.65], [3.17, 3.35, 24.65], [1.26, 6.66, 24.87], [1.36, 6.62, 1.71], [7.04, 3.37, 1.59], [5.19, 6.63, 1.58], [-6.27, 6.67, 1.54], [-0.57, 3.32, 1.59], [-2.5, 6.62, 1.54], [3.28, 3.3, 1.54], [3.39, 5.46, 4.66], [1.42, 8.81, 4.66], [-2.35, 2.23, 4.7], [-4.3, 5.5, 4.65], [1.45, 2.21, 4.65], [-0.48, 5.52, 4.67], [5.27, 2.18, 4.68], [5.39, 4.35, 7.73], [3.38, 7.64, 7.68], [-0.38, 1.06, 7.68], [-2.28, 4.43, 7.72], [3.41, 1.06, 7.72], [1.52, 4.38, 7.67], [-0.38, 7.67, 7.85], [7.59, 3.21, 10.9], [5.58, 6.47, 10.68], [-6.13, 6.4, 10.99], [-0.45, 3.23, 10.74], [-2.28, 6.72, 10.98], [3.95, 2.72, 10.57], [1.42, 6.35, 11.22], [-4.87, 6.11, 13.84], [-0.97, 2.83, 13.76], [-2.0, 5.58, 13.82], [4.7, 1.7, 13.86], [1.9, 2.28, 13.9], [0.89, 5.06, 13.84], [-0.04, 7.75, 13.7], [3.75, 4.48, 13.74], [2.73, 7.23, 13.86], [-0.05, 0.05, 13.84], [6.64, 3.87, 13.78], [-3.91, 3.38, 13.65], [-3.25, 6.65, 14.99], [0.6, 3.39, 14.98], [-0.38, 6.13, 14.99], [6.32, 2.26, 15.0], [3.48, 2.86, 14.99], [2.51, 5.56, 14.97], [1.49, 8.31, 15.03], [5.37, 5.01, 14.89], [-5.14, 4.44, 14.97], [1.52, 0.63, 15.02], [-1.32, 1.18, 14.95], [-2.29, 3.91, 14.9], [-3.54, 4.99, 16.18], [0.26, 1.73, 16.2], [-0.68, 4.46, 16.19], [-1.62, 7.2, 16.19], [3.14, 1.17, 16.2], [2.19, 3.93, 16.2], [1.22, 6.65, 16.23], [5.04, 3.38, 16.18], [4.09, 6.1, 16.17], [-6.4, 5.58, 16.22], [7.88, 2.82, 16.2], [-2.58, 2.28, 16.15], [-1.93, 5.54, 17.46], [1.86, 2.28, 17.45], [0.92, 5.02, 17.48], [-0.03, 7.75, 17.48], [4.75, 1.72, 17.44], [3.79, 4.49, 17.46], [2.82, 7.21, 17.47], [6.63, 3.93, 17.46], [-3.84, 3.36, 17.46], [-4.79, 6.09, 17.45], [-0.06, 0.06, 17.47], [-1.0, 2.82, 17.46], [-2.24, 3.91, 18.74], [1.55, 0.61, 18.69], [0.6, 3.39, 18.74], [-0.33, 6.11, 18.77], [-3.19, 6.65, 18.68], [3.47, 2.83, 18.69], [2.52, 5.57, 18.78], [6.35, 2.26, 18.74], [5.37, 5.01, 18.74], [-5.11, 4.43, 18.74], [1.56, 8.3, 18.78], [-1.29, 1.16, 18.75], [3.24, 7.73, 0.9], [-0.58, 1.14, 0.76], [-2.47, 4.44, 0.75], [3.23, 1.14, 0.64], [1.34, 4.44, 0.9], [-0.56, 7.73, 0.91], [5.13, 4.45, 0.75], [1.35, 8.85, 2.35], [-2.45, 2.23, 2.38], [-4.37, 5.54, 2.33], [1.37, 2.24, 2.33], [-0.58, 5.52, 2.35], [5.17, 2.21, 2.35], [3.29, 5.51, 2.35], [5.25, 6.61, 3.91], [-6.2, 6.62, 3.88], [-0.47, 3.32, 3.92], [-2.41, 6.6, 3.88], [3.35, 3.28, 3.89], [1.45, 6.59, 3.98], [7.13, 3.33, 3.91], [3.33, 7.68, 5.43], [-0.44, 1.1, 5.43], [-2.37, 4.43, 5.45], [3.35, 1.09, 5.45], [1.45, 4.41, 5.43], [-0.44, 7.7, 5.52], [5.29, 4.38, 5.46], [-2.28, 2.22, 7.03], [-4.24, 5.47, 7.02], [1.52, 2.16, 7.02], [-0.36, 5.52, 7.05], [5.31, 2.15, 7.03], [3.42, 5.45, 7.04], [1.52, 8.74, 7.04], [5.28, 6.59, 8.49], [-6.03, 6.47, 8.65], [-0.34, 3.3, 8.49], [-2.34, 6.64, 8.64], [1.61, 6.47, 8.77], [7.28, 3.26, 8.58], [-0.25, 1.03, 9.9], [-2.22, 4.47, 10.0], [3.18, 1.04, 11.79], [-0.25, 7.57, 10.19], [3.4, 3.27, 8.48], [3.66, 6.92, 11.56], [-2.27, 2.09, 11.67], [-3.89, 5.21, 11.67], [0.62, 1.67, 11.95], [-0.6, 5.34, 11.73], [5.78, 2.32, 11.72], [5.5, 4.29, 10.1], [1.69, 8.49, 11.72], [2.01, 3.93, 11.42]]}, "notes_on_the_results": {"doubts": ["For Sb in place of Si, with one Si vacancy, at the interface: its route along [-101] passes a form with an atom on another element's site, and such routes weren't sought systematically.", "For Sb in place of Si, with one Si vacancy, at the interface: its route along [1-21] passes a form with an atom on another element's site, and such routes weren't sought systematically."]}, "run_times": ["search for forms and paths on the learned potential PET-MAD (188 atoms): 12,639 s on 16 vCPUs (AMD EPYC).", "r²SCAN relaxations of forms, paths and saddles in the DFT code, 22 runs (188 atoms): 14 to 166 s each on one H100.", "force constants on the learned potential PET-MAD, from which DFT's optimiser starts, 17 runs (188 atoms): 64 to 449 s each on 8 vCPUs (AMD EPYC, Intel Xeon).", "search for forms and paths on the learned potential PET-MAD, 15 runs (95 to 188 atoms): 4 to 1,787 s each on 8 vCPUs (AMD EPYC, Intel Xeon).", "r²SCAN single point, with a search for lower electronic states, in the DFT code, 8 runs (188 atoms): 61 to 71 s each on one H100.", "PBEsol stresses of the perfect crystal, for its lattice, in the DFT code (3 atoms): 6 s on 16 vCPUs (AMD EPYC).", "PBEsol single point, with a search for lower electronic states, in the DFT code, 2 runs (188 atoms): 29 to 31 s each on one H100.", "RPBE stresses of the perfect crystal, for its lattice, in the DFT code (3 atoms): 6 s on 16 vCPUs (AMD EPYC).", "RPBE single point, with a search for lower electronic states, in the DFT code, 2 runs (188 atoms): 29 to 30 s each on one H100.", "r²SCAN single point, with a search for lower electronic states, in the DFT code (189 atoms): 58 s on one H200.", "PBEsol single point, with a search for lower electronic states, in the DFT code (189 atoms): 30 s on one H200.", "RPBE single point, with a search for lower electronic states, in the DFT code (189 atoms): 34 s on one H200.", "r²SCAN relaxations of forms, paths and saddles in the DFT code, 4 runs (95 atoms): 179 to 447 s each on 8 vCPUs (AMD EPYC 9755).", "r²SCAN single point, with a search for lower electronic states, in the DFT code, 5 runs (95 to 96 atoms): 501 to 718 s each on 8 vCPUs (AMD EPYC, AMD EPYC 9755).", "PBEsol single point, with a search for lower electronic states, in the DFT code, 3 runs (95 to 96 atoms): 255 to 327 s each on 8 vCPUs (AMD EPYC, AMD EPYC 9755).", "RPBE single point, with a search for lower electronic states, in the DFT code, 3 runs (95 to 96 atoms): 290 to 409 s each on 8 vCPUs (AMD EPYC, AMD EPYC 9755)."]}